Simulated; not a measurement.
{"material": "amorphous Ta₆₅Bi₁₃Si₉Te₁₃ oxide", "family": "optical oxide films and glasses", "design": {"base": "Ta", "second": "Te", "second_percent": 13, "third": "Bi", "third_percent": 13, "fourth": "Si", "fourth_percent": 9}, "nominal_atomic_percent": {"Bi": 3.99, "O": 69.33, "Si": 2.76, "Ta": 19.94, "Te": 3.99}, "method": "One cell of this glass, which learned potentials quenched from the melt and DFT then relaxed. One cell's values scatter about the glass's. Springs kept the hot anions from pairing. So fast a quench leaves more disorder than a real glass has, and the composition may really crystallise or unmix. VASP then calculated the cells in r²SCAN+rVV10 at one k-point, without spin. A cell counts as relaxed if no force is over 0.15 eV/Å. A learned potential proposes how the ions follow a strain or a field, and directions in which it slides are pinned. That can leave one cell's modulus a fifth too high. The moduli are Voigt's averages, an upper bound. Neighbours are counted within 1.32 times the cation's usual distance to its three nearest anions, and their means are over the cations. The mean bond length averages each kind of bond's median. The formation energy is from the elements' crystals and molecules, whose runs had their own cutoff and k-meshes, with no correction. The electrons' responses are plain r²SCAN's. The spectrum is of independent electrons on a finer mesh, with the empty bands raised by HSE06's shift. Tauc's line is fitted where α is 30,000 to 200,000 per cm, and no gap is given where it ends well below the cells' lowest transitions. The index is at 633 nm, from ε∞ in a finite field, with that spectrum's dispersion.", "check_against_measurements": {"summary": "Against measurements on dense films and bulk glasses of oxides and oxynitrides, this method's mean error, and its root-mean-square error in a change, were: density 1% low and 5% (45 cases); Young's modulus 18% low and 21% (29 cases); index 1% high and 3% (34 cases); dielectric constant κ 3% low and 37% (76 cases); Tauc gap 13% low and 23% (31 cases, and 1 with no value). Over amorphous materials of all sorts, they were 1% high and 2% for 50 bond lengths, and 1% high and 13% for 53 coordination numbers. No formation energy or thermal conductivity was compared.", "properties": {"density": {"bar": "met", "least_change_taken_as_resolved": "12%"}, "Young's modulus": {"bar": "missed, with an error in a change of 21% (23% among films), against a bar of 11% and 64% for predicting no change", "least_change_taken_as_resolved": "26%"}, "refractive index": {"bar": "missed, with an error in a change of 4.1% among films, against a bar of 3.5% and 19% for predicting no change", "least_change_taken_as_resolved": "7%"}, "dielectric constant κ": {"bar": "missed, with an error in a change of 37% (45% among films), against a bar of 15% and 90% for predicting no change", "least_change_taken_as_resolved": "57%"}, "Tauc gap": {"bar": "missed, with an error in a change of 23%, against a bar of 9% and 39% for predicting no change", "least_change_taken_as_resolved": "26%"}, "mean bond length": {"bar": "missed, with an error in a change of 2.7% among films, against a bar of 2% and 22% for predicting no change", "least_change_taken_as_resolved": "4%"}, "mean coordination number": {"bar": "missed, with an error in a change of 13% (15% among films), against a bar of 10% and 69% for predicting no change", "least_change_taken_as_resolved": "17%"}}}, "atoms_in_the_cell": {"Bi": 4, "O": 68, "Si": 2, "Ta": 20, "Te": 4}, "density_g_per_cm3": 6.906, "youngs_modulus_gpa": 62.945, "mean_coordination": 5.3, "mean_bond_length_angstrom": 1.984, "formation_energy_ev_per_atom": -2.624, "static_dielectric_constant": 16.992, "refractive_index": 2.062, "tauc_gap_ev": 4.604, "bulk_modulus_gpa": 38.429, "shear_modulus_gpa": 25.65, "electronic_dielectric_constant": 4.072, "hse06_gap_between_levels_at_gamma_ev": 4.593, "failures": [], "structure_from_the_learned_potential": {"cubic_cell_side_angstrom": 11.446, "positions_angstrom": {"Bi": [[6.996, 1.516, 6.266], [5.273, 6.716, 6.327], [0.136, 2.805, 1.401], [2.889, 10.901, 7.44]], "O": [[8.76, 3.264, 10.66], [5.838, 7.673, 2.074], [2.825, 6.965, 0.547], [9.792, 8.822, 6.381], [8.09, 0.357, 2.191], [6.118, 7.379, 8.165], [3.23, 9.292, 2.709], [8.943, 0.306, 10.642], [8.523, 6.365, 7.336], [5.463, 0.198, 5.218], [1.801, 9.144, 8.033], [1.856, 6.135, 5.405], [10.899, 11.131, 7.176], [0.09, 5.277, 2.955], [7.465, 7.897, 10.689], [7.33, 9.833, 6.33], [0.59, 9.648, 2.011], [10.86, 1.851, 9.366], [2.094, 4.514, 1.523], [1.294, 7.516, 3.131], [8.934, 2.884, 7.662], [3.604, 0.845, 3.365], [1.804, 9.693, 10.843], [7.292, 2.492, 4.265], [4.393, 8.939, 0.159], [7.76, 7.504, 5.168], [6.553, 10.707, 10.184], [1.447, 3.239, 10.681], [9.671, 6.973, 9.69], [2.492, 3.85, 4.082], [10.182, 9.553, 11.23], [6.132, 3.31, 7.138], [0.803, 3.094, 7.311], [6.844, 2.002, 9.904], [0.226, 0.709, 0.556], [8.317, 0.457, 8.128], [6.879, 2.988, 1.297], [5.51, 8.969, 4.672], [3.742, 2.385, 5.779], [8.859, 6.698, 1.947], [5.74, 10.655, 2.444], [5.127, 0.89, 8.021], [4.034, 10.261, 9.24], [1.803, 0.57, 8.897], [1.463, 1.013, 5.644], [0.099, 10.715, 4.155], [0.986, 8.6, 5.5], [1.018, 1.909, 3.063], [7.86, 9.633, 3.667], [9.64, 2.822, 2.467], [7.22, 5.17, 9.542], [10.137, 5.098, 5.726], [10.258, 7.392, 4.079], [11.19, 6.949, 7.251], [7.747, 9.46, 1.073], [1.724, 6.539, 8.629], [0.583, 5.808, 10.905], [9.087, 0.08, 5.473], [10.716, 4.569, 8.592], [3.15, 2.894, 8.688], [4.992, 3.707, 10.712], [4.014, 5.136, 7.029], [6.752, 5.564, 0.581], [3.608, 7.859, 6.714], [10.529, 2.327, 5.426], [2.877, 10.231, 4.88], [8.628, 9.332, 8.842], [3.653, 6.404, 3.097]], "Si": [[7.328, 10.388, 2.35], [7.119, 8.981, 4.956]], "Ta": [[7.949, 2.198, 2.587], [8.983, 10.388, 7.151], [10.44, 3.629, 6.808], [3.946, 7.834, 1.785], [7.339, 7.223, 1.04], [9.584, 7.04, 5.872], [4.574, 10.672, 4.0], [1.759, 7.508, 6.951], [1.442, 9.38, 3.895], [11.257, 6.203, 9.126], [8.993, 1.88, 9.458], [4.288, 3.338, 7.258], [2.01, 5.594, 3.641], [2.428, 1.943, 4.308], [6.735, 3.847, 10.97], [8.302, 10.002, 10.584], [10.976, 0.468, 5.502], [0.315, 10.347, 0.365], [7.741, 6.816, 8.973], [1.294, 2.334, 8.996]], "Te": [[5.354, 0.728, 9.878], [3.283, 8.731, 10.062], [2.356, 5.037, 11.195], [10.865, 6.964, 2.361]]}}, "structure_relaxed_by_dft": {"cubic_cell_side_angstrom": 11.368, "positions_angstrom": {"Bi": [[7.12, 1.495, 5.906], [5.324, 6.602, 6.1], [0.262, 2.709, 1.941], [2.978, 10.969, 7.412]], "O": [[8.534, 3.416, 10.489], [5.803, 7.584, 2.127], [2.922, 6.91, 0.515], [9.832, 8.651, 6.471], [7.906, 0.412, 1.993], [6.346, 7.528, 7.733], [3.141, 9.272, 2.7], [8.775, 0.283, 10.594], [8.638, 6.108, 7.179], [5.34, 0.214, 5.337], [1.804, 9.179, 7.89], [1.977, 5.976, 5.426], [10.92, 11.18, 7.154], [0.137, 5.122, 2.971], [7.471, 7.815, 10.521], [7.44, 9.906, 6.184], [0.304, 9.35, 2.122], [10.621, 1.828, 9.479], [2.175, 4.491, 1.526], [1.34, 7.341, 3.027], [8.692, 3.1, 7.795], [3.471, 0.826, 3.52], [1.77, 9.595, 10.987], [7.048, 2.509, 3.908], [4.472, 8.932, 0.281], [7.81, 7.481, 5.113], [6.442, 10.584, 9.968], [1.364, 3.124, 10.696], [9.751, 6.855, 9.481], [2.588, 3.708, 3.911], [10.044, 9.487, 11.15], [6.132, 3.083, 6.889], [0.246, 2.423, 6.908], [6.752, 1.885, 9.928], [0.184, 0.627, 0.978], [8.319, 0.515, 7.946], [6.572, 3.033, 1.029], [5.552, 8.913, 4.667], [3.708, 2.492, 6.106], [8.747, 6.591, 1.775], [5.628, 10.619, 2.475], [4.692, 1.211, 8.4], [3.906, 10.388, 9.484], [1.775, 0.74, 8.822], [1.716, 0.733, 5.892], [0.321, 10.779, 4.219], [0.915, 8.384, 5.42], [0.653, 2.009, 4.019], [7.836, 9.605, 3.546], [9.484, 2.914, 2.149], [7.171, 5.352, 9.333], [10.167, 5.046, 5.45], [10.21, 7.369, 3.901], [11.259, 6.731, 7.13], [7.548, 9.376, 0.985], [1.802, 6.624, 8.683], [0.606, 5.677, 10.833], [9.359, 11.249, 5.278], [11.117, 4.283, 8.392], [2.564, 3.379, 8.317], [5.028, 3.687, 9.7], [4.442, 5.16, 7.383], [6.467, 5.539, 0.398], [3.665, 7.736, 6.635], [9.699, 2.318, 5.381], [2.92, 9.954, 4.988], [8.562, 9.217, 8.71], [3.73, 6.352, 3.203]], "Si": [[7.205, 10.339, 2.265], [7.178, 8.973, 4.897]], "Ta": [[7.761, 2.277, 2.254], [9.174, 10.359, 7.01], [10.099, 3.628, 6.69], [3.907, 7.753, 1.858], [7.222, 7.149, 0.956], [9.635, 6.936, 5.737], [4.514, 10.557, 4.079], [1.831, 7.531, 6.944], [1.403, 9.305, 3.915], [11.33, 6.046, 8.987], [8.771, 1.829, 9.373], [4.482, 3.364, 7.77], [2.082, 5.503, 3.668], [2.602, 1.971, 4.709], [6.682, 3.935, 10.611], [8.19, 9.882, 10.451], [11.061, 0.817, 5.486], [0.214, 10.226, 0.522], [7.839, 6.953, 8.705], [1.044, 2.409, 8.866]], "Te": [[5.212, 0.654, 10.115], [3.293, 8.744, 10.189], [2.317, 4.837, 11.088], [10.893, 6.811, 2.263]]}}, "run_times": ["melt and quench on the learned potential PET-MAD-S 1.6 (with VASP's single points, to correct its pressure), 6 runs (98 to 101 atoms): 4,849 to 5,463 s each on 4 vCPUs (Intel Xeon).", "r²SCAN+rVV10 relaxation in VASP, 6 runs (98 to 101 atoms): 441 to 2,024 s each on 16 vCPUs (AMD EPYC, Intel Xeon).", "r²SCAN response to a field in VASP, 4 runs (98 to 101 atoms): 1,974 to 2,741 s each on 16 vCPUs (AMD EPYC, Intel Xeon).", "r²SCAN response to a field in VASP (again, by damped steps, as the Born charges had missed their sum rule), 4 runs (98 to 101 atoms): 2,801 to 4,637 s each on 16 vCPUs (AMD EPYC).", "r²SCAN+rVV10 force constants in VASP, 4 runs (98 to 101 atoms): 495 to 731 s each on 16 vCPUs (AMD EPYC, Intel Xeon).", "r²SCAN+rVV10 elastic constants in VASP, 6 runs (98 to 101 atoms): 940 to 1,422 s each on 16 vCPUs (AMD EPYC, Intel Xeon).", "HSE06 levels in VASP, 4 runs (98 to 101 atoms): 266 to 378 s each on 16 vCPUs (AMD EPYC, Intel Xeon).", "r²SCAN optical spectrum in VASP, 4 runs (98 to 101 atoms): 706 to 853 s each on 16 vCPUs (AMD EPYC, Intel Xeon)."]}